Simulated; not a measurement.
{"formula": "VMnIr6", "space_group": "P-6m2", "property": "altermagnetism and spin splitting", "method": {"name": "r²SCAN", "program": "dft", "known_error": "Its classing of a given order agreed with a second analysis for all 137 antiferromagnets in our tests, so it is as sure as the calculated order and structure."}, "notes": ["The values leave out spin–orbit coupling.", "The remaining notes are on the crystal's structure and ground state.", "r²SCAN can give a metal moments that are too large, or that the real one lacks, and can choose the wrong order."], "caution": "The crystal's structure or ground state is in some doubt; see the notes after the results.", "structure": {"cell": {"a": 5.436, "c": 4.326}, "sites": [["V", "1a", 0, 0, 0], ["Mn", "1d", "1/3", "2/3", 0.5], ["Ir", "3j", 0.4983, 0.5017, 0], ["Ir", "3k", 0.8339, 0.1661, 0.5]], "relaxed_in": "r²SCAN", "starting_structure": "a calculated one from the Open Quantum Materials Database"}, "values": {"is_altermagnet": false, "largest_spin_moment_within_a_sphere_μB": 3.33}, "ground_state": {"method": "r²SCAN", "program": "dft", "energy_above_hull_meV_per_atom": 29, "magnetic_order": "antiferromagnetic"}, "notes_on_the_results": {"notes": ["In the calculated order, spins are parallel out to 4.33 Å, and opposed in 2/3 of the Mn–Mn pairs at 5.44 Å and in 2/3 at 6.95 Å. The real crystal's pattern can be another.", "It isn't an altermagnet, since a translation takes one spin's atoms to the other's, which makes the two spins' bands the same at every k-point. None of the orders that were searched is one.", "The remaining notes are on the crystal's structure and ground state.", "A non-collinear magnetic order, of which none was calculated, is likely to be lower."]}}